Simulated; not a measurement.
{"formula": "CaVF7", "space_group": "P2_1/m", "property": "band gap under pressure", "method": {"name": "r²SCAN, from cells of slightly less and more volume with the shape and atoms relaxed, at 0 K", "program": "dft", "known_error": "In our tests of r²SCAN on nine mostly stiff crystals without moments, the gap's dE/d ln V was on average 1.0 eV from the measured one and its dE/dP 7 meV per GPa, though a soft crystal's error per GPa can be many times that."}, "notes": ["The remaining notes are on the crystal's structure and ground state.", "The gap of a halide in r²SCAN is typically 25 to 35% too narrow, by our tests."], "caution": "The crystal's structure or ground state is in some doubt; see the notes after the results.", "structure": {"cell": {"a": 4.928, "b": 6.145, "c": 7.594, "beta": 109.79}, "sites": [["Ca", "2e", 0.0644, 0.25, 0.3538], ["V", "2e", 0.5268, 0.25, 0.7898], ["F", "2e", 0.2932, 0.25, 0.9162], ["F", "2e", 0.5579, 0.25, 0.5497], ["F", "2e", 0.7847, 0.25, 0.0336], ["F", "4f", 0.214, 0.0518, 0.6427], ["F", "4f", 0.2824, 0.5004, 0.2018]], "relaxed_in": "r²SCAN", "starting_structure": "a guess, made by putting other elements into a known structure and scaling its cell"}, "values": {"gap_slope_with_pressure_meV_per_GPa": -29.5, "gap_slope_with_log_volume_eV": 1.14, "least_direct_gap_slope_with_log_volume_eV": 1.14, "hydrostatic_bulk_modulus_GPa": 38.7}, "ground_state": {"method": "r²SCAN", "program": "dft", "energy_above_hull_meV_per_atom": 83, "band_gap_eV": 2.85, "magnetic_order": "none"}, "notes_on_the_results": {"notes": ["With 2% less and more volume (steps of 0.02 in ln V), and the shape and atoms relaxed, the pressure changes by +0.78 and −0.77 GPa, which is a bulk modulus of 38.7 GPa. Each 1% of volume changes a by 1.07%, b by −0.39% and c by 0.72%, and the angles too.", "The r²SCAN gap changes by −23 meV when squeezed and by +22 meV when stretched, so dE/d ln V is 1.14 eV and dE/dP is −29.5 meV per GPa.", "The gap stays direct, so the least direct gap has nearly the same slope.", "The remaining notes are on the crystal's structure and ground state.", "The crystal's relaxation moved far from the starting structure."]}, "run_times": {"this_property": ["r²SCAN relaxation in a fixed cell, 9 runs (18 atoms, 180 k-points): from 15 s (4 steps) to 26 s (5 steps) on 16 vCPUs (AMD EPYC), summing to 2.8 min.", "r²SCAN single point with band energies, 3 runs (18 atoms, 54 k-points): from 7 s (bands at 48 k-points) to 10 s (bands at 68 k-points) on 16 vCPUs (AMD EPYC), summing to 26 s.", "Together these used 52 vCPU-minutes."]}}